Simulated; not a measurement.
{"formula": "Co2P5O16", "space_group": "P2/c", "property": "effective masses", "method": {"name": "r²SCAN+U without spin–orbit coupling or phonons, as the bare bands' conductivity masses, averaged over each edge's carriers at 300 K", "program": "The DFT code and BoltzTraP2 26.3.1"}, "notes": ["A carrier's mass is the harmonic mean over directions.", "The distance to the next band is the least at one k-point, among the states within 0.1 eV of the edge.", "A density-of-states mass is that of one band with both spins which would hold as many carriers.", "The moments are held in their order, which a real crystal may have lost at 300 K. Another order, even of nearly the same energy, can halve or double a heavy mass.", "Values are capped at 50 mₑ. A heavier mass is only rough, and the interpolation's noise can make it far too light.", "These masses can depend strongly on the U, and with the same U two codes differed by a quarter in one of our tests. Real carriers in such a crystal may hop as small polarons, which are left out.", "Coordinates of k are in the reciprocal axes of the conventional cell.", "The remaining notes are on the crystal's structure and ground state.", "r²SCAN+U can choose the wrong magnetic order, or give one to a crystal that really has none."], "caution": "Some of these results are doubtful; see the notes after them.", "structure": {"cell": {"a": 4.845, "b": 6.545, "c": 18.322, "beta": 91.15}, "sites": [["Co", "4g", 0.2388, 0.1794, 0.4072], ["P", "2e", 0, 0.247, 0.25], ["P", "4g", 0.2532, 0.1289, 0.5747], ["P", "4g", 0.2734, 0.4521, 0.1307], ["O", "4g", 0.0489, 0.0545, 0.9357], ["O", "4g", 0.0775, 0.3471, 0.0791], ["O", "4g", 0.1409, 0.1227, 0.3079], ["O", "4g", 0.2111, 0.4002, 0.2138], ["O", "4g", 0.2225, 0.3099, 0.6332], ["O", "4g", 0.3507, 0.2243, 0.5048], ["O", "4g", 0.4228, 0.4219, 0.3802], ["O", "4g", 0.4395, 0.0232, 0.1119]], "relaxed_in": "r²SCAN+U (U = 2.3 eV on Co)", "starting_structure": "a calculated one from the Materials Project"}, "values": {"electron_mass_mₑ": 20, "electron_masses_by_direction_mₑ": {"along b": 12, "at 2° from a": 16, "at 2° from the normal to the ab plane": "over 50"}, "electron_density_of_states_mass_mₑ": 7.0, "effective_density_of_conduction_states_at_300_K_per_cm3": 4.7e+20, "conduction_bottom_at": "zone-boundary point k = (0, 0.5, 0)", "distance_to_the_next_conduction_band_of_its_spin_eV": 0.0, "distance_to_the_conduction_bottom_of_the_other_spin_eV": 2.42, "hole_mass_mₑ": 4.1, "hole_masses_by_direction_mₑ": {"along a": 2.8, "along b": 2.8, "along c": "over 50"}, "hole_density_of_states_mass_mₑ": 4.9, "effective_density_of_valence_states_at_300_K_per_cm3": 2.7e+20, "valence_top_at": "zone-boundary point k = (0.5, 0, 0)", "distance_to_the_next_valence_band_of_its_spin_eV": 0.0, "distance_to_the_valence_top_of_the_other_spin_eV": 0.02}, "ground_state": {"method": "r²SCAN+U", "program": "dft", "energy_above_hull_meV_per_atom": 58, "magnetic_order": "ferromagnetic", "kind_of_order_is_decided_in_this_method": false}, "notes_on_the_results": {"notes": ["Electrons, whose edge lies at the zone-boundary point k = (0, 0.5, 0): 12.5 mₑ along b, 16.4 at 2° from a and over 180 at 2° from the normal to the ab plane, with a harmonic mean of 20.4. Their density-of-states mass, that of one band with both spins which would hold as many carriers as all their valleys do, is 7.01 mₑ. At the edge's own wavevector, the next band of its spin lies 0.02 eV higher. Among the states within 0.1 eV of the edge, that vertical distance falls to zero. The other spin's edge lies about 2.42 eV higher.", "Holes, whose edge lies at the zone-boundary point k = (0.5, 0, 0): 2.75 mₑ along a, 2.79 along b and 440 along c, with a harmonic mean of 4.14. Their density-of-states mass, that of one band with both spins which would hold as many carriers as all their valleys do, is 4.91 mₑ. Two bands of one spin meet at the edge, to within 5 meV. The other spin's edge lies about 0.02 eV lower.", "The gap of these bands, 0.31 eV, is well under HSE06's, 1.23, so their edges may be other states than the real ones, or have other shapes.", "The remaining notes are on the crystal's structure and ground state.", "The magnetic order is undecided, since the lowest states are too close to rank with confidence.", "The gap depends on the order: in r²SCAN+U and on the same k-points, another state, with opposed spins and no net moment, has a gap that is 0.06 eV wider.", "Where a spin is spread over several atoms, as here, the gap in r²SCAN+U was mostly from a tenth to nearly all of HSE06's in our tests."], "on_the_method": {"known_error": "We have no test on magnets or on bands as narrow as its electrons' and holes', whose masses depend strongly on the functional and the U, and whose real carriers often hop as small polarons."}}, "run_times": {"this_property": ["r²SCAN+U single point with band energies, 7 runs (46 atoms, 64 k-points, spin-polarised): from 48 s (bands at 33 k-points) to 2.4 min (bands at 160 k-points) on 16 vCPUs (AMD EPYC), summing to 14 min.", "BoltzTraP2, band interpolation and Boltzmann transport (46 atoms, 20 bands, 377 irreducible k-points): 6 s on 4 vCPUs (Intel Xeon).", "Together these used 3.7 vCPU-hours."]}}